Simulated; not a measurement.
{"formula": "ZnInGaO4", "space_group": "R3m", "property": "a dopant's or impurity's charge states, levels and formation energy", "of": {"defect": "K on Zn's site"}, "series": ["Guests on Zn's site in ZnInGaO4 (R3m)", "K on Zn's site in different crystals"], "results": {"r²SCAN": {"method": {"name": "r²SCAN supercell at one k-point, searched from several starting structures in PBEsol, corrected for its size, and set against HSE06's band edges, with the energies of the states that are stable or nearly so from a larger supercell of 175 atoms", "program": "VASP 6.6.1 for the supercells and the alignment of the band edges, and our DFT code for the host's permittivities, gap in HSE06 and competing phases, with our own scripts for the search, the relaxations and the size correction", "known_error": "As it's run here, 23 levels of single acceptors were 0.20 eV from measured ones on average, or 48% of their mean depth, and mostly too deep. It gave no value for 1 more, which may be the harder ones. The tests of the method as it's run here weren't blind: the calculation, and our rules for which values count, were refined after results on those cases had been seen, though nothing was fitted to them. With earlier builds and no larger supercell, a blind test missed our pass mark on 15 acceptors, whose depths were 0.20 eV from measured ones on average (75% of the mean depth), and mostly too large. Localised holes have come out as much as 0.8 eV too deep, which for Zn in Ga₂O₃ was 108% of the measured depth. Formation energies were checked only for 8 interstitial 3d metals in Si, and were 0.43 eV (16%) from measured ones on average, and mostly too low.", "formation_energies": "They are VASP's, all lowered by 0.01 eV, which is our DFT code's difference from it on single points at a charge of −1, each with its own elements. That is because VASP's PAW files here are lighter."}, "values": {"host_band_gap_in_HSE06_eV": 3.03, "stable_charges": [0, -1], "further_charges_may_be_stable": true, "transition_levels": [{"charges": "0/-1", "rests_on": "the carrier's orbital in the distorted cell without it, which avoids self-interaction", "above_valence_band_eV": 1.02, "below_conduction_band_eV": 2.01, "kind": "hole localised at the defect"}], "formation_energy_with_fermi_level_at_valence_band_top_eV": {"+1": 3.89, "0": 3.54, "-1": 4.56}, "formation_energy_with_fermi_level_in_mid_gap_eV": 3.04, "growth_for_these_energies": {"favours_the_defect": "most", "chemical_potentials_from_elements_at_0_K_eV": {"K": -2.23, "Zn": -2.18}, "in_equilibrium_with": ["the phases into which the crystal would decompose, in its place", "O₂ gas at 1000 K and 1 bar", "solid ZnO from the Materials Project", "solid ZnGa₂O₄ from the Materials Project", "solid KGaO₂ from the Materials Project"]}, "unpaired_electrons": {"0": 1, "-1": 0}, "capture_of_a_carrier": {"charge_before": 0, "captures": "electron", "zero_phonon_line_eV": 2.01, "relaxation_energy_eV": 0.86, "mean_phonon_energy_meV": 49, "huang_rhys_factor": 17.7, "classical_barrier_to_nonradiative_capture_eV": 0.38, "emission_peak_if_radiative_eV": 1.14, "emission_width_at_300_K_eV": 0.56}}, "bader_charges": {"method": "Bader's partition of r²SCAN's density in our DFT code, on VASP's structures and spins, in units of e. They are usually much smaller than formal charges.", "by_the_cell's_charge": {"−1": {"guest": 0.78, "atom_that_it_replaces": 1.32, "nearest_neighbours": [{"element": "O", "count": 5, "mean_charge": -1.32, "in_the_perfect_crystal": -1.31}]}}}, "second_code": {"method": "Our DFT code repeated the stable states in r²SCAN as single points on VASP's structures and spins, with its own PAW files and its own energies of the elements. It then searched each for a lower electronic state, with the spin free and the atoms held. The structures, the band edges, any change in a larger supercell and any hydrogen-like estimate are taken from the first calculation, so those aren't checked. For a localised carrier only the closed shell at its structure was repeated, since its energy is taken from that.", "levels_above_valence_band": {"(0/−1)": {"VASP_eV": 1.02, "dft_eV": 1.01, "difference_as_percent_of_the_gap": -0.3}}, "formation_energy_from_the_elements_in_mid_gap": {"VASP_eV": 3.0, "dft_eV": 3.0, "difference_as_percent": -0.2}, "search_by_charge": {"−1": "It found no state more than 0.05 eV lower."}}}, "HSE06": {"method": {"name": "HSE06 supercell at one k-point, with the atoms relaxed from where r²SCAN left them after a search in PBEsol, and from its own state with a further hole, and corrected for its size, with r²SCAN's changes of energy in a larger supercell of 175 atoms", "program": "Our DFT code, after the semilocal runs in VASP 6.6.1, with our own scripts for the search, the relaxations and the size correction", "known_error": "As it's run here, 22 levels of single acceptors were 0.12 eV from measured ones on average, or 29% of their mean depth. It gave no value for 2 more, which may be the harder ones. The tests of the method as it's run here weren't blind: the calculation, and our rules for which values count, were refined after results on those cases had been seen, though nothing was fitted to them. It usually binds a localised hole less deeply than the study in r²SCAN does."}, "values": {"host_band_gap_eV": 3.06, "stable_charges": [1, 0, -1], "further_charges_may_be_stable": true, "transition_levels": [{"charges": "+1/0", "above_valence_band_eV": 0.42, "below_conduction_band_eV": 2.64}, {"charges": "0/-1", "above_valence_band_eV": 0.73, "below_conduction_band_eV": 2.33}], "capture_of_a_carrier": {"charge_before": 0, "captures": "electron", "zero_phonon_line_eV": 2.33, "relaxation_energy_eV": 1.18, "mean_phonon_energy_meV": 45, "huang_rhys_factor": 25.9, "classical_barrier_to_nonradiative_capture_eV": 0.28, "emission_peak_if_radiative_eV": 1.16, "emission_width_at_300_K_eV": 0.65}}}, "DD-RSH-CAM": {"method": {"name": "DD-RSH-CAM supercell at one k-point, with the atoms relaxed from where r²SCAN left them after a search in PBEsol, and from its own state with a further hole, and corrected for its size, with r²SCAN's changes of energy in a larger supercell of 175 atoms", "program": "Our DFT code, after the semilocal runs in VASP 6.6.1, with our own scripts for the search, the relaxations and the size correction", "known_error": "As it's run here, 20 levels of single acceptors were 0.53 eV from measured ones on average, or 122% of their mean depth, and mostly too deep. We count that as a miss. It gave no value for 4 more, which may be the harder ones. The tests of the method as it's run here weren't blind: the calculation, and our rules for which values count, were refined after results on those cases had been seen, though nothing was fitted to them. Localised holes have come out over 1 eV too deep, which for Li in MgO is over 150% of the measured depth."}, "values": {"host_band_gap_eV": 4.49, "stable_charges": [1, 0, -1], "further_charges_may_be_stable": true, "transition_levels": [{"charges": "+1/0", "above_valence_band_eV": 1.75, "below_conduction_band_eV": 2.74}, {"charges": "0/-1", "above_valence_band_eV": 2.07, "below_conduction_band_eV": 2.42}], "capture_of_a_carrier": {"charge_before": 0, "captures": "electron", "zero_phonon_line_eV": 2.42, "relaxation_energy_eV": 1.3, "mean_phonon_energy_meV": 45, "huang_rhys_factor": 28.9, "classical_barrier_to_nonradiative_capture_eV": 0.24, "emission_peak_if_radiative_eV": 1.11, "emission_width_at_300_K_eV": 0.68}}}}, "agreement": "The functionals r²SCAN, HSE06 and DD-RSH-CAM agree that this defect can turn negative (an acceptor level), but not on whether it can also turn positive (a donor level): in r²SCAN it is stable at a charge of 0 and −1; in HSE06 and DD-RSH-CAM at +1, 0 and −1. A level counts here however deep it is, and needn't dope the crystal. Further charges may be stable in each. Of the levels that can be compared, (+1/0) differs most: HSE06 and DD-RSH-CAM put it 14% and 39% of the way up their gaps, and differ by 25% of the gap. These results aren't independent: the hybrids start from r²SCAN's structures and spins, from each other's, or from their own with a further hole, and try no other charge, and r²SCAN takes HSE06's band edges. At a charge of +1 their spins differ, with a net moment of 0 μB in r²SCAN, 2 μB in HSE06 and 2 μB in DD-RSH-CAM.", "formation_energy_from_the_elements_in_mid_gap": {"about": "The guest comes from its element at 0 K, and any atom that it replaces returns to its own, so no compound limits their chemical potentials. The Fermi level is in the middle of HSE06's gap, and each method has its own lowest charge there. The elements have r²SCAN's structures and magnetic orders in each method, but for weak moments and moves worth under 0.05 eV, and any change that r²SCAN found in a larger supercell is added in each, unless the notes on HSE06 say otherwise. Unless it's noted otherwise, the r²SCAN and rev-vdW-DF2 values are VASP's, shifted by our DFT code's difference from it on single points in r²SCAN. The HSE06 value comes from the same code and supercells as its levels, with no dispersion forces. The rev-vdW-DF2 value comes from single points in VASP on r²SCAN's structures and spins, at each charge within 0.5 eV of the lowest in r²SCAN. HSE06's and rev-vdW-DF2's formation energies haven't been checked against measurements.", "r²SCAN": {"program": "VASP, shifted towards our DFT code", "charge": -1, "energy_eV": 3.0}, "HSE06": {"program": "our DFT code", "charge": -1, "energy_eV": 3.24, "by_charge_with_fermi_level_at_valence_band_top_eV": {"+1": 3.62, "0": 4.04, "−1": 4.76}}, "rev-vdW-DF2": {"program": "VASP, shifted towards our DFT code", "charge": -1, "energy_eV": 2.86}, "agreement": {"on_the_sign": "they agree", "spread_eV": 0.38, "spread_as_percent_of_the_mean_size": 13}}, "explaining_quantities": {"about": "These are for the first supercell, and the charges that came out stable, except those whose energy is only an estimate. Each functional relaxes from the last one's structure, and stops once it's predicted to gain under 8 meV more (16 in r²SCAN, after its first step), so distances may be a few hundredths of an Å off its own minimum, or still the last one's. One k-point can split bonds that should be equal, by as much as 6% for a soft centre in a narrow gap, and so a splitting of that size doesn't show a real distortion. A guest's move off its site may be false too. Orbitals are Kohn–Sham ones at the supercell's one k-point, which misses the band edges, and count from that functional's own valence-band top with no correction for the cell's charge, so they aren't transition levels. The nearest atoms needn't all be bonded.", "host_band_edges_on_r²SCAN's_structure_with_the_mean_potentials_aligned": {"r²SCAN": {"valence_band_top_eV": 0.0, "conduction_band_bottom_eV": 1.76}, "HSE06": {"valence_band_top_eV": -0.96, "conduction_band_bottom_eV": 2.07}}, "host_static_permittivity_in_r²SCAN_principal_values": [9.4, 9.4, 13.0], "r²SCAN": {"moments_and_shares": "within VASP's atomic spheres", "nearest_atoms_of_the_replaced_atom_Å": {"O": [1.97, 1.99, 1.99, 1.99]}, "by_charge": {"0": {"nearest_atoms_Å": {"O": [2.28, 2.33, 2.39, 2.39, 2.54]}, "guest_off_its_site_Å": 0.1, "largest_move_of_a_host_atom_Å": 0.39, "percent_of_the_trapped_carrier_on_the_guest": 7}, "-1": {"nearest_atoms_Å": {"O": [2.28, 2.39, 2.39, 2.39, 2.56]}, "guest_off_its_site_Å": 0.1, "largest_move_of_a_host_atom_Å": 0.42, "the_cell's_moment_μB": 0, "highest_filled_orbital": {"eV": 0.17, "percent_on_the_guest": 3}, "lowest_empty_orbital": {"eV": 2.87, "percent_on_the_guest": 1}}}}, "HSE06": {"moments_and_shares": "Hirshfeld's and Voronoi's, in our DFT code", "nearest_atoms_of_the_replaced_atom_Å": {"O": [1.98, 2.0, 2.0, 2.0]}, "by_charge": {"+1": {"nearest_atoms_Å": {"O": [2.28, 2.34, 2.36, 2.38, 2.53]}, "guest_off_its_site_Å": 0.11, "largest_move_of_a_host_atom_Å": 0.39, "the_cell's_moment_μB": 2, "moment_on_the_guest_μB": 0.07, "highest_filled_orbital": {"eV": -0.08, "percent_on_the_guest": 2}, "lowest_empty_orbital": {"eV": 1.49, "percent_on_the_guest": 4}}, "0": {"nearest_atoms_Å": {"O": [2.29, 2.33, 2.39, 2.39, 2.55]}, "guest_off_its_site_Å": 0.11, "largest_move_of_a_host_atom_Å": 0.41, "the_cell's_moment_μB": 1, "moment_on_the_guest_μB": 0.04, "highest_filled_orbital": {"eV": 0.0, "percent_on_the_guest": 2}, "lowest_empty_orbital": {"eV": 1.77, "percent_on_the_guest": 5}}, "-1": {"nearest_atoms_Å": {"O": [2.29, 2.38, 2.39, 2.39, 2.57]}, "guest_off_its_site_Å": 0.09, "largest_move_of_a_host_atom_Å": 0.41, "the_cell's_moment_μB": 0, "highest_filled_orbital": {"eV": 0.18, "percent_on_the_guest": 2}, "lowest_empty_orbital": {"eV": 4.18, "percent_on_the_guest": 1}}}}, "DD-RSH-CAM": {"moments_and_shares": "Hirshfeld's and Voronoi's, in our DFT code", "nearest_atoms_of_the_replaced_atom_Å": {"O": [1.99, 2.0, 2.0, 2.0]}, "by_charge": {"+1": {"nearest_atoms_Å": {"O": [2.28, 2.34, 2.35, 2.38, 2.54]}, "guest_off_its_site_Å": 0.12, "largest_move_of_a_host_atom_Å": 0.39, "the_cell's_moment_μB": 2, "moment_on_the_guest_μB": 0.08, "highest_filled_orbital": {"eV": -0.01, "percent_on_the_guest": 1}, "lowest_empty_orbital": {"eV": 3.91, "percent_on_the_guest": 6}}, "0": {"nearest_atoms_Å": {"O": [2.3, 2.33, 2.38, 2.38, 2.57]}, "guest_off_its_site_Å": 0.12, "largest_move_of_a_host_atom_Å": 0.4, "the_cell's_moment_μB": 1, "moment_on_the_guest_μB": 0.04, "highest_filled_orbital": {"eV": 0.07, "percent_on_the_guest": 2}, "lowest_empty_orbital": {"eV": 4.19, "percent_on_the_guest": 6}}, "-1": {"nearest_atoms_Å": {"O": [2.29, 2.38, 2.38, 2.38, 2.58]}, "guest_off_its_site_Å": 0.1, "largest_move_of_a_host_atom_Å": 0.39, "the_cell's_moment_μB": 0, "highest_filled_orbital": {"eV": 0.24, "percent_on_the_guest": 3}, "lowest_empty_orbital": {"eV": 5.66, "percent_on_the_guest": 1}}}}}, "structure": {"host": {"relaxed_in": "r²SCAN", "relaxed_by": "our DFT code", "cell": {"a": 3.311, "c": 25.765}, "sites": [["Zn", "3a", 0, 0, 0], ["In", "3a", 0, 0, 0.2157], ["Ga", "3a", 0, 0, 0.4317], ["O", "3a", 0, 0, 0.0977], ["O", "3a", 0, 0, 0.3553], ["O", "3a", 0, 0, 0.5074], ["O", "3a", 0, 0, 0.9235]], "starting_structure": "a calculated one from the Materials Project"}, "defect_in_r²SCAN": {"supercell_vectors_Å": [[-4.966, -8.601, 0.0], [4.966, -8.601, 0.0], [-1.655, -4.779, 8.588]], "the_16_nearest_atoms_from_the_guest_by_charge_Å": {"0": [["O", -0.07, 0.06, -2.28], ["O", 1.94, -1.1, 0.68], ["O", -1.98, -1.09, 0.77], ["O", -0.04, 2.27, 0.77], ["O", 0.0, 0.01, 2.54], ["Ga", -1.73, -0.93, 2.62], ["Ga", -0.05, 1.98, 2.62], ["Ga", 1.62, -0.92, 2.74], ["Zn", -1.72, -2.84, 0.04], ["Zn", 1.61, 2.93, 0.04], ["Zn", -3.37, 0.03, 0.04], ["Zn", 1.64, -2.94, 0.06], ["Zn", -1.7, 2.92, 0.04], ["Zn", 3.38, 0.08, 0.06], ["In", 1.62, -0.92, -3.04], ["In", -1.71, -0.92, -3.14]], "-1": [["O", 0.03, -0.01, -2.28], ["O", 1.98, -1.14, 0.71], ["O", 0.08, 2.26, 0.77], ["O", -1.92, -1.2, 0.77], ["O", 0.06, -0.03, 2.56], ["Ga", -1.62, -1.0, 2.61], ["Ga", 0.06, 1.91, 2.61], ["Zn", -3.28, -0.04, 0.04], ["Ga", 1.74, -1.0, 2.59], ["Zn", -1.59, 2.86, 0.03], ["Zn", -1.6, -2.92, 0.01], ["Zn", 1.73, 2.85, 0.01], ["Zn", 1.73, -2.92, 0.05], ["Zn", 3.4, -0.03, 0.05], ["In", 1.73, -0.99, -3.0], ["In", -1.59, -0.98, -3.15]]}}}, "notes": {"on all the methods": ["Charges from +1 to −1 were calculated, in a supercell of 63 atoms whose images lie 9.9 Å apart. There, at one mean-value k-point, away from Γ, VASP relaxed 20 defect structures with PBEsol, and then, with r²SCAN, the best at each charge that the defect held. A relaxation stops, often at its first step in the second functional, once it is predicted to gain under 4 meV more in the first or 8 meV in the second (16 after its first step), and that gain is counted. One that runs out of steps may have up to 50 meV left. The size correction (after Kumagai and Oba) uses a static permittivity of 9.4 to 13.0 by axis. Of the structures in PBEsol, 4 began from random distortions, at a charge of −1. Where PBEsol left other forms near the best there, the lowest few were relaxed in r²SCAN too. Last, three in PBEsol began from the best structure of a nearby charge. That stage found no clearly lower state that is counted.", "Only the nearest neighbours are listed, so longer bonds may be left out.", "Every value leaves out spin–orbit coupling, which in r²SCAN narrows the host's gap by 0.02 eV (1%).", "The host was relaxed with its symmetry kept. On a coarser k-mesh that both codes took, VASP's gap with the supercell's PAW files differs from our DFT code's in HSE06 by −0.051 eV (−1.7%), and in DD-RSH-CAM by −0.065 eV (−1.5%). The conduction-band bottom is set by our DFT code's gap, so depths below it from VASP's cells would change by as much against VASP's own.", "DD-RSH-CAM's share of exact exchange comes from the electronic permittivity in r²SCAN, and wasn't made self-consistent. Fitted to the screening in the random-phase approximation on r²SCAN's bands, its inverse range is 1.45 Å⁻¹.", "The search can still miss a lower structure. In 91 settled defects of a random sample, twelve further random starting structures at each charge that they held lowered the least energy at some Fermi level by over 0.1 eV in 11, in r²SCAN's first supercell. The median of those falls was 0.4 eV (17% of the gap), and the largest 1.9 eV. Counting unstable charges too, 27 of 424 states fell by over 0.1 eV. This record's values include no such further random structures.", "To scale any error here, 0.1 eV is 3.3% of this crystal's gap in HSE06. The tests and other runs of ours that the methods' notes cite mostly used earlier builds of the programs."], "on r²SCAN": ["Aligned by the mean electrostatic potential, HSE06's valence-band top lies 0.96 eV below r²SCAN's, and its conduction-band bottom 0.32 eV above r²SCAN's, whose gap is 1.76 eV with the supercell's settings. Unless it is said below, a deep level stays put while those edges move, so its depth changes by that edge's shift.", "With r²SCAN, VASP also relaxed the states that are stable or nearly so in a larger supercell, of 175 atoms whose images lie 12.8 Å apart, and corrected them likewise. That changed their energies by +0.01 eV at 0 with the hole trapped, −0.10 eV at 0 with the hole trapped in another way and −0.17 eV at −1. The results include those changes, while the structures and the relaxation that follows a capture are the first cell's. Any other charge takes the change of the nearest one that was repeated without a trapped carrier. Counting from the valence-band top, the first cell alone gave (0/−1) at 1.20 eV. A still larger cell might move (0/−1) and the formation energy by up to as much again, either way.", "At the level (0/−1) the hole is localised on a single O (one with 1 Ga, 1 K and 2 Zn neighbours). Its energy is taken from the orbital that it empties, in the distorted cell with that orbital filled, since r²SCAN would spread it out, and moves with the valence-band top from r²SCAN to HSE06. It isn't known whether the defect can turn positive, since no starting structure put a second hole into the first one's distortion.", "At a charge of −1, it has 5 O at 2.28 to 2.56 Å, where Zn had 5 O at 1.97 to 2.52 Å. At a charge of 0 the defect has the localised hole. 67% of its orbital is on one O, with 7% on one K nearby. The O's bond to Ga, of 1.89 Å, lengthens by 0.20 Å, its 2 bonds to Zn, of 1.92 Å, lengthen by 0.05 Å, and its bond to K, of 2.39 Å, shortens by 0.05 Å.", "At a charge of +1 it or the atoms near it can rearrange, but the best such structure that was found misses being stable by 0.35 eV where it comes nearest: it has 5 O at 2.35 to 2.83 Å and 2 Zn at 2.78 Å, where Zn had 4 O at 1.99 Å, and lies 1.1 Å off the site, and one O atom has moved 1.4 Å off its site, and two O have formed a bond of 1.53 Å.", "These energies put the crystal 22 meV per atom above its competing phases of other formulas, which is within the functional's error, so it is taken as level with them, which narrows the chemical potentials' range or fixes them.", "At a charge of 0 the defect can capture an electron from the conduction-band bottom, which frees 2.01 eV. The atoms then move, by 2.5 amu^½ Å in mass-weighted distance, and give 0.86 eV to phonons, so the emission peaks at 1.14 eV. Of that relaxation, 0.34 eV is the correction for the cell's size, mostly for the ions' polarisation beyond it. The motion and its forces are only those within the cell. By the forces that set off that motion, the phonons' mean energy is 49 meV, and so the Huang–Rhys factor is 18. That makes the band 0.48 eV wide at half its height in the cold, and 0.56 eV at 300 K. The two states' parabolas cross 0.38 eV up, which is the classical barrier to capture without light. Any error in HSE06's gap passes into these energies. Stiff modes rule the phonons' mean energy, so the Huang–Rhys factor is a lower bound. In our tests of an earlier version of this method in GaN, emission peaks were 0.15 to 0.9 eV too low, or 4 to 26% of its gap.", "By this method a hole also traps itself in the perfect crystal, by perhaps 0.25 eV, so no more than the rest of its depth binds it to the defect.", "O₂ is taken as no richer than at 1000 K and 1 bar, and all else is at 0 K.", "HSE06 often makes so wide a gap too narrow, by a few tenths of an eV or, in the widest, by over 2 eV, so levels may lie further from one edge or both than is given, and one just inside the true gap may be missed. The edges' error also passes into the formation energies of charged states, and of those with a shallow or localised carrier.", "The chemical potentials rest on energies at 0 K in r²SCAN, by our DFT code, of the elements, the host and any competing phases, each relaxed within its symmetry and searched for lower magnetic states in small cells. Those phases were picked from lists of known and predicted crystals by earlier calculations and learned potentials' estimates, so one may have been missed. Unmeasured cells that seem to be only the host with a little of the guest weren't counted."], "on HSE06": ["Our DFT code then relaxed the perfect cell and five of the defect's structures in HSE06, on the same lattice. The perfect cell's atoms moved by up to 0.01 Å, which gained 0.02 eV, and the defect's structures were given the same moves beforehand. The valence-band top and the gap of 3.06 eV are HSE06's by our DFT code for the crystal's own cell, whose atoms were relaxed likewise, but on a k-mesh and with its symmetry kept. That widened the gap by 0.03 eV.", "At each structure's end our DFT code searched for a lower electronic state, with the net spin free. The atoms were held in that search, so it can miss a state that is lower only once they have moved. For the states that count it found none more than 0.03 eV lower.", "At a charge of +1 the defect was also relaxed from this hybrid's state at a charge of 0, with a further hole put on another O nearby, which gave the state that counts, whose gain on relaxing is from there. It takes the larger supercell's change at 0, whatever is said of its own charge.", "With r²SCAN, VASP also relaxed the states that are stable or nearly so in a larger supercell, of 175 atoms whose images lie 12.8 Å apart, and corrected them likewise. That changed their energies by +0.01 eV at 0 and −0.17 eV at −1. HSE06 wasn't run in that cell, and its energies at those charges are given the same changes. A still larger cell might move a level by up to as much again, either way. Any other charge takes the change of the nearest one that was repeated without a trapped carrier. Where its own hole is spread and not trapped, that state takes the change of the one without it.", "As the Fermi level rises through the gap, the defect's charge goes from +1 to 0, then −1. (+1/0) lies 0.42 eV above the valence-band top and 2.64 eV below the conduction-band bottom. (0/−1) lies 0.73 eV above the valence-band top and 2.33 eV below the conduction-band bottom.", "Counting from the valence-band top, the study from r²SCAN's energies, in HSE06's gap of 3.03 eV on r²SCAN's structure, has (0/−1) at 1.02 eV. That study's energy at a charge of 0 isn't plain r²SCAN's, whose self-interaction tends to spread a carrier. The trapped hole's energy is taken from its orbital, as calculated in the same structure without that carrier.", "At a charge of −1, it has 5 O at 2.29 to 2.57 Å, where Zn had 5 O at 1.98 to 2.52 Å. At a charge of 0, with one unpaired electron and 80% of the atoms' spin on one O, it has 5 O at 2.29 to 2.55 Å, where Zn had 5 O at 1.98 to 2.52 Å. At a charge of +1, with two unpaired electrons and 80% of the atoms' spin on two O, it has 5 O at 2.28 to 2.53 Å, where Zn had 5 O at 1.98 to 2.52 Å.", "The defect's own relaxation in HSE06 gained 0.43 eV at +1, 0.05 eV at 0 and 0.03 eV at −1. With self-interaction taken out, the study in r²SCAN traps a hole 1.02 eV from the valence-band top, at a charge of 0. Methods can differ by half an eV or more on such a carrier, even on one structure.", "At a charge of 0 the defect can capture an electron from the conduction-band bottom, which frees 2.33 eV. The atoms then move, by 3.2 amu^½ Å in mass-weighted distance, and give 1.18 eV to phonons, so the emission peaks at 1.16 eV. Of that relaxation, 0.29 eV is the correction for the cell's size, mostly for the ions' polarisation beyond it. The motion and its forces are only those within the cell. By the forces that set off that motion, the phonons' mean energy is 45 meV, and so the Huang–Rhys factor is 26. That makes the band 0.54 eV wide at half its height in the cold, and 0.65 eV at 300 K. The two states' parabolas cross 0.28 eV up, which is the classical barrier to capture without light. Any error in HSE06's gap passes into these energies. Stiff modes rule the phonons' mean energy, so the Huang–Rhys factor is a lower bound. This hybrid's light, as it's calculated here, wasn't checked against measurement.", "In the study in r²SCAN, the last hole at a charge of +1 is bound hardly more deeply, if at all, than one that traps itself in the perfect crystal, which gains perhaps 0.25 eV with its self-interaction avoided. So it may belong or pass to the host, and that charge may not be stable. HSE06 often makes so wide a gap too narrow, by a few tenths of an eV or, in the widest, by over 2 eV, so levels may lie further from one edge or both than is given, and one just inside the true gap may be missed.", "The search can miss holes that are trapped on separate anions, and the hybrid was given a further start for them only where its notes say so, on one choice of atoms. So a state with several holes may lie lower than any here, by some tenths of an eV or more, which would move or add levels on the valence band's side.", "A further hole began with its spin parallel to the others. "], "on DD-RSH-CAM": ["Our DFT code then relaxed the perfect cell and five of the defect's structures in DD-RSH-CAM, on the same lattice. The perfect cell's atoms moved by up to 0.02 Å, which gained 0.06 eV, and the defect's structures were given the same moves beforehand. The valence-band top and the gap of 4.49 eV are DD-RSH-CAM's by our DFT code for the crystal's own cell, whose atoms were relaxed likewise, but on a k-mesh and with its symmetry kept. That widened the gap by 0.06 eV. DD-RSH-CAM's share of exact exchange falls from 100% at short range to 24% at long range, which is the inverse of the crystal's electronic permittivity, and is half way between at 0.3 Å.", "At each structure's end our DFT code searched for a lower electronic state, with the net spin free. The atoms were held in that search, so it can miss a state that is lower only once they have moved. For the states that count it found none more than 0.03 eV lower.", "At a charge of +1 the defect was also relaxed from this hybrid's state at a charge of 0, with a further hole put on another O nearby, which gave the state that counts, whose gain on relaxing is from there. It takes the larger supercell's change at 0, whatever is said of its own charge.", "With r²SCAN, VASP also relaxed the states that are stable or nearly so in a larger supercell, of 175 atoms whose images lie 12.8 Å apart, and corrected them likewise. That changed their energies by +0.01 eV at 0 and −0.17 eV at −1. DD-RSH-CAM wasn't run in that cell, and its energies at those charges are given the same changes. A still larger cell might move a level by up to as much again, either way. Any other charge takes the change of the nearest one that was repeated without a trapped carrier. Where its own hole is spread and not trapped, that state takes the change of the one without it.", "As the Fermi level rises through the gap, the defect's charge goes from +1 to 0, then −1. (+1/0) lies 1.75 eV above the valence-band top and 2.74 eV below the conduction-band bottom. (0/−1) lies 2.07 eV above the valence-band top and 2.42 eV below the conduction-band bottom.", "Counting from the valence-band top, the study from r²SCAN's energies, in HSE06's gap of 3.0 eV, has (0/−1) at 1.02 eV. That puts (0/−1) 2.01 eV below HSE06's conduction-band bottom. That study's energy at a charge of 0 isn't plain r²SCAN's, whose self-interaction tends to spread a carrier. The trapped hole's energy is taken from its orbital, as calculated in the same structure without that carrier.", "At a charge of −1, it has 5 O at 2.29 to 2.58 Å, where Zn had 5 O at 1.99 to 2.52 Å. At a charge of 0, with one unpaired electron and 87% of the atoms' spin on one O, it has 5 O at 2.30 to 2.57 Å, where Zn had 5 O at 1.99 to 2.52 Å. At a charge of +1, with two unpaired electrons and 87% of the atoms' spin on two O, it has 5 O at 2.28 to 2.54 Å, where Zn had 5 O at 1.99 to 2.52 Å.", "The defect's own relaxation in DD-RSH-CAM gained 0.47 eV at +1, 0.63 eV at 0 and 0.03 eV at −1. With self-interaction taken out, the study in r²SCAN traps a hole 1.02 eV from the valence-band top, at a charge of 0. Methods can differ by half an eV or more on such a carrier, even on one structure.", "At a charge of 0 the defect can capture an electron from the conduction-band bottom, which frees 2.42 eV. The atoms then move, by 3.3 amu^½ Å in mass-weighted distance, and give 1.30 eV to phonons, so the emission peaks at 1.11 eV. Of that relaxation, 0.29 eV is the correction for the cell's size, mostly for the ions' polarisation beyond it. The motion and its forces are only those within the cell. By the forces that set off that motion, the phonons' mean energy is 45 meV, and so the Huang–Rhys factor is 29. That makes the band 0.57 eV wide at half its height in the cold, and 0.68 eV at 300 K. The two states' parabolas cross 0.24 eV up, which is the classical barrier to capture without light. Any error in DD-RSH-CAM's gap passes into these energies. Stiff modes rule the phonons' mean energy, so the Huang–Rhys factor is a lower bound. This hybrid's light, as it's calculated here, wasn't checked against measurement.", "In the study in r²SCAN, the last hole at a charge of +1 is bound hardly more deeply, if at all, than one that traps itself in the perfect crystal, which gains perhaps 0.25 eV with its self-interaction avoided. So it may belong or pass to the host, and that charge may not be stable. In our tests on oxides of Zn, Cd or main-group metals, DD-RSH-CAM's gap was usually wider than the measured one, in nine of them by 0.7 eV on average. So this gap may be too wide, and levels may lie nearer one edge or both than is given.", "The search can miss holes that are trapped on separate anions, and the hybrid was given a further start for them only where its notes say so, on one choice of atoms. So a state with several holes may lie lower than any here, by some tenths of an eV or more, which would move or add levels on the valence band's side.", "A further hole began with its spin parallel to the others. "]}, "run_times": ["HSE06 single point, with a search for lower states, in our DFT code (63 atoms): 171 s on 8 vCPUs (AMD EPYC).", "HSE06 relaxation, with a search for lower states, in our DFT code, 2 runs (63 atoms): 124 to 1,189 s each on 8 vCPUs (AMD EPYC).", "HSE06 band edges of the host in our DFT code (7 atoms): 11 s on 16 vCPUs (AMD EPYC).", "HSE06 relaxation of the host's own cell in our DFT code (7 atoms): 36 s on 8 vCPUs (AMD EPYC).", "HSE06 band edges of the host in our DFT code (7 atoms): 19 s on 8 vCPUs (AMD EPYC).", "HSE06 relaxation, with a search for lower states, in our DFT code (63 atoms): 36 s on one H200.", "HSE06 relaxation, with a search for lower states, in our DFT code, 3 runs (63 atoms): 22 to 28 s each on one H100.", "DD-RSH-CAM single point, with a search for lower states, in our DFT code (63 atoms): 296 s on 8 vCPUs (AMD EPYC).", "DD-RSH-CAM relaxation, with a search for lower states, in our DFT code, 2 runs (63 atoms): 214 to 3,396 s each on 8 vCPUs (AMD EPYC, Intel Xeon).", "DD-RSH-CAM band edges of the host in our DFT code (7 atoms): 19 s on 16 vCPUs (AMD EPYC).", "DD-RSH-CAM relaxation of the host's own cell in our DFT code (7 atoms): 60 s on 8 vCPUs (AMD EPYC).", "DD-RSH-CAM band edges of the host in our DFT code (7 atoms): 63 s on 8 vCPUs (Intel Xeon).", "DD-RSH-CAM relaxation, with a search for lower states, in our DFT code, 2 runs (63 atoms): 25 to 28 s each on one H100.", "DD-RSH-CAM relaxation, with a search for lower states, in our DFT code, 2 runs (63 atoms): 33 to 38 s each on one H200.", "HSE06 single point, with a search for lower states, in our DFT code (63 atoms): 13 s on one H100.", "DD-RSH-CAM single point, with a search for lower states, in our DFT code (63 atoms): 19 s on one H100.", "HSE06 single point of a reference in our DFT code, 2 runs (1 to 2 atoms): 16 to 28 s each on 8 vCPUs (AMD EPYC).", "r²SCAN single point, with a search for lower states, in our DFT code, 3 runs (63 atoms): 30 to 68 s each on 8 vCPUs (AMD EPYC).", "r²SCAN single point of a reference in our DFT code, 2 runs (1 to 2 atoms): 4 to 6 s each on 8 vCPUs (AMD EPYC)."]}